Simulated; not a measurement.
{"conductor": "Mo (bcc)", "boundary": "Σ11 (113)[1-10] symmetric tilt boundary", "disorientation_deg": 50.5, "guest": "C", "series": ["The resistance that guests add to the Σ11 (113)[1-10] symmetric tilt boundary of Mo (bcc)", "The resistance that C adds to conductors' grain boundaries"], "method": "Landauer transmission at zero bias between two semi-infinite perfect crystals, from plane-wave PAW DFT in our DFT code, in r²SCAN, PBEsol and LAK (the meta-GGA of Lebeda, Aschebrock and Kümmel), all on one structure. The junction's potential comes from a slab of 105 atoms, with about 15 Å or more of each crystal, k-points that span 38 Å or more, a Gaussian smearing of 0.1 eV and no search for lower electronic states. Each crystal's potential comes from a bulk run of its own. The plane waves fade out smoothly around 450 eV in r²SCAN, 390 eV in PBEsol and 570 eV in LAK. The conductance per area, G, is averaged over the electrons' energies at 300 K, with the atoms at rest, and is summed over 874 inequivalent k-points in r²SCAN, which the program refined. With G₁ and G₂ the perfect crystals' ballistic conductances, the specific resistance is 1/G − (1/G₁ + 1/G₂)/2, a formula that takes the arriving electrons' directions to be randomised. 1 fΩ m² is 10⁻¹⁵ Ω m². Those sizes and methods are of the cell with 3.04 guests per nm². The clean boundary has the same cutoffs, in its own repeat.", "structure_found_by": "The clean boundary is flat, ordered and at 0 K. 5,109 trials on interatomic potentials, ranked by the learned potential PET-MAD, proposed its forms. r²SCAN relaxed the best in a periodic bicrystal, whose boundaries are about 14 Å apart, and this is the lowest that ended soundly, or the simplest that ties with it. It was then set between two perfect crystals at r²SCAN's lattice, which were held at the offset of that bicrystal's grains, and r²SCAN relaxed the 19 Å between them again, in a slab with about 7 Å or more of each. At 1.01 guests per nm², a learned potential proposed the guest's sites, r²SCAN relaxed 13 of them, and the lowest sound one was taken. Each denser cell starts from that site in a smaller repeat, with no new search, so it needn't be the lowest form at its coverage, and whether it would form wasn't calculated. Every cell was relaxed as a bicrystal with guests at one of its two boundaries, whose grains could part and slide, and then between perfect crystals as the clean one was. The guests are an ordered array, and not a random one. The dilute guest had no moment over 0.1 μB, so no cell has spin.", "tests": "On 15 ordered grain boundaries in 11 conductors, 25 Å of each crystal in the slab changed the resistance by at most 0.5%. Relaxing a region about 10 Å thicker around each of those boundaries changed its resistance by at most 2%. As a second code, SIESTA with TBtrans repeated 200 of our smaller ordered boundaries in PBEsol, on the same structures and by the same formula. Of those, 95 had a guest, and 183 were drawn at random. It gave no result on 2 more. Our DFT code's whole resistance differed from SIESTA's by a median 1.3%, and by at most 20%. In seven null tests, in which the guest was the host's own atom in a shaken supercell, the resistance came within 1.5% of the clean boundary's, and our margin for a real change is twice that. Without the refined run, what the guests add in the main method moved by a median 0.2% of the clean boundary's resistance, and by at most 3%, in 51 cells of 19 cases. A null test at copper's coherent twin was then 3.6% off, so without that run the margin is 7% at a boundary that reflects under a tenth.", "lab_check": "We found no usable measurement of what a known amount of an impurity adds to a boundary's resistance. On elemental metals' clean boundaries this method missed its lab check, as in earlier studies, since real polycrystals resisted up to several times as much.", "the_dilute_site": {"about": "In r²SCAN, PBEsol and RPBE, on r²SCAN's structures, scaled to each method's lattice, at a fixed length and at 0 K. A negative energy favours the boundary over the guest's lowest site in the bulk. In 20 tests, twice the area moved such an energy by about 0.04 eV on average (3 to 6% of the mean size), and by 0.2 eV at most. The lab check above isn't of these energies.", "sort": "an added atom", "distance_from_the_boundary's_plane_A": 0.18, "segregation_energy_eV": {"r²SCAN": -3.07, "PBEsol": -3.05, "RPBE": -2.78}}, "by_coverage": [{"guests_per_nm2": 1.01, "guests'_spacing_along_their_rows_and_between_those_A": [10.0, 9.9], "doubts": ["Some of these results are doubtful; see the notes after them."], "results": {"r²SCAN": {"specific_resistance_fOhm_m2": 0.83, "conductance_per_fOhm_m2": 0.6063, "perfect_crystal's_ballistic_conductance_per_fOhm_m2": 1.22, "percent_of_channels_reflected": 50.3, "program's_estimate_of_the_k_sum's_error_in_the_conductance_percent": 0.9}, "PBEsol": {"specific_resistance_fOhm_m2": 0.791, "conductance_per_fOhm_m2": 0.6311, "perfect_crystal's_ballistic_conductance_per_fOhm_m2": 1.26, "percent_of_channels_reflected": 49.9, "program's_estimate_of_the_k_sum's_error_in_the_conductance_percent": 0.8}, "LAK": {"specific_resistance_fOhm_m2": 0.876, "conductance_per_fOhm_m2": 0.579, "perfect_crystal's_ballistic_conductance_per_fOhm_m2": 1.18, "percent_of_channels_reflected": 50.7, "program's_estimate_of_the_k_sum's_error_in_the_conductance_percent": 0.8}}, "clean_boundary's_specific_resistance_fOhm_m2": {"r²SCAN": 0.858, "PBEsol": 0.817, "LAK": 0.91}, "added_resistance_fOhm_m2": {"r²SCAN": -0.028, "PBEsol": -0.026, "LAK": -0.034}, "added_as_percent_of_the_clean": {"r²SCAN": -3, "PBEsol": -3, "LAK": -4}, "agreement": "All 3 methods with a value have it lower the resistance, by 3% to 4%.", "in_r²SCAN": {"guest's_neighbours_within_1.25_times_its_shortest_bonds_A": {"Mo": [2.12, 2.12, 2.22, 2.26, 2.27, 2.31, 2.31]}, "widening_over_the_clean_boundary_A": 0.02, "grains'_slide_from_the_start_A": 0.07, "largest_change_in_a_distance_under_3.5_A_from_the_start_A": 0.08, "guest's_Bader_charge_e": -1.55}, "notes_on_the_results": {"doubts": ["In r²SCAN and PBEsol and LAK this cell or the clean one lacks the second, refined self-consistent run, so their difference is less sure.", "In the transmission's longer slab r²SCAN leaves a force of 0.15 eV/Å on a relaxed atom."]}}, {"guests_per_nm2": 3.04, "guests'_spacing_along_their_rows_and_between_those_A": [4.5, 7.4], "doubts": ["Some of these results are doubtful; see the notes after them."], "results": {"r²SCAN": {"specific_resistance_fOhm_m2": 0.924, "conductance_per_fOhm_m2": 0.5733, "perfect_crystal's_ballistic_conductance_per_fOhm_m2": 1.22, "percent_of_channels_reflected": 53.0, "program's_estimate_of_the_k_sum's_error_in_the_conductance_percent": 0.8}, "PBEsol": {"specific_resistance_fOhm_m2": 0.878, "conductance_per_fOhm_m2": 0.5976, "perfect_crystal's_ballistic_conductance_per_fOhm_m2": 1.26, "percent_of_channels_reflected": 52.5, "program's_estimate_of_the_k_sum's_error_in_the_conductance_percent": 0.8}, "LAK": {"specific_resistance_fOhm_m2": 0.986, "conductance_per_fOhm_m2": 0.5445, "perfect_crystal's_ballistic_conductance_per_fOhm_m2": 1.18, "percent_of_channels_reflected": 53.7, "program's_estimate_of_the_k_sum's_error_in_the_conductance_percent": 0.8}}, "clean_boundary's_specific_resistance_fOhm_m2": {"r²SCAN": 0.858, "PBEsol": 0.817, "LAK": 0.91}, "added_resistance_fOhm_m2": {"r²SCAN": 0.066, "PBEsol": 0.062, "LAK": 0.076}, "added_as_percent_of_the_clean": {"r²SCAN": 8, "PBEsol": 8, "LAK": 8}, "agreement": "All 3 methods with a value have it raise the resistance, by 8%.", "in_r²SCAN": {"guest's_neighbours_within_1.25_times_its_shortest_bonds_A": {"Mo": [2.18, 2.23, 2.23, 2.23, 2.24, 2.32, 2.32]}, "widening_over_the_clean_boundary_A": 0.05, "grains'_slide_from_the_start_A": 0.1, "largest_change_in_a_distance_under_3.5_A_from_the_start_A": 0.27, "guest's_Bader_charge_e": -1.57}, "notes_on_the_results": {"doubts": ["In r²SCAN and PBEsol and LAK this cell or the clean one lacks the second, refined self-consistent run, so their difference is less sure.", "In the transmission's longer slab r²SCAN leaves a force of 0.17 eV/Å on a relaxed atom."]}}], "the_boundary": {"about": "In r²SCAN, for the clean boundary in the periodic bicrystal. A bond joins atoms within 3.8 Å. An atom is disturbed if its neighbours lie, as a root mean square, over a tenth of the shortest bond from their places in either grain.", "lattice_constants_A": [3.151, 3.151, 3.151], "energy_J_m2": 2.032, "excess_volume_A3_per_A2": 0.28, "repeat's_area_A2": 32.9, "the_boundary's_plane_is": "no mirror or glide plane", "disturbed_atoms_per_nm2": 27.3, "net_bonds_missing_per_nm2": 12.1, "shortest_distances_A": {"bicrystal": {"Mo–Mo": 2.47}, "bulk": {"Mo–Mo": 2.73}}}, "structure_at_3.04_guests_per_nm2": {"guest's_place_among_the_atoms_between_counted_from_0": 22, "repeat_in_the_plane_A": [[4.4559, 0.0, 0.0], [-2.2279, 7.3892, 0.0]], "lower_crystal": {"fills_the_heights_below_A": 3.88, "vectors_A": [[-4.4559, 0.0, 0.0], [-2.2279, -7.3892, 0.0], [0.0, -2.687, 0.475]], "atoms_A": [["Mo", 1.115, 3.756, 6.968]]}, "atoms_between_A": [["Mo", 1.115, 5.098, 4.104], ["Mo", 1.115, 2.41, 4.591], ["Mo", -1.113, 7.106, 5.061], ["Mo", -1.113, 4.423, 5.546], ["Mo", 3.343, 1.734, 6.006], ["Mo", 1.115, 6.435, 6.496], ["Mo", 1.115, 3.747, 6.961], ["Mo", 1.115, 1.061, 7.447], ["Mo", -1.113, 5.755, 7.924], ["Mo", 3.343, 3.082, 8.388], ["Mo", 3.343, 0.396, 8.852], ["Mo", 1.115, 5.07, 9.37], ["Mo", 1.115, 2.439, 9.801], ["Mo", -1.113, 7.091, 10.262], ["Mo", -1.113, 4.429, 10.85], ["Mo", 3.343, 1.793, 11.194], ["Mo", 1.115, 6.377, 11.633], ["Mo", 1.115, 3.803, 12.341], ["Mo", 1.115, 1.042, 12.475], ["Mo", 3.343, 0.306, 13.783], ["Mo", -1.113, 5.592, 13.774], ["Mo", 3.343, 2.933, 13.782], ["C", 1.115, 5.51, 13.782], ["Mo", 1.115, 1.052, 15.087], ["Mo", 1.115, 3.804, 15.226], ["Mo", 1.115, 6.379, 15.93], ["Mo", 3.343, 1.794, 16.371], ["Mo", -1.113, 4.432, 16.718], ["Mo", -1.113, 7.093, 17.302], ["Mo", 1.115, 2.441, 17.761], ["Mo", 1.115, 5.07, 18.197], ["Mo", 3.343, 0.399, 18.709], ["Mo", 3.343, 3.086, 19.178], ["Mo", -1.113, 5.758, 19.639], ["Mo", 1.115, 1.062, 20.121], ["Mo", 1.115, 3.748, 20.594], ["Mo", 1.115, 6.434, 21.073], ["Mo", 3.343, 1.734, 21.558], ["Mo", -1.113, 4.424, 22.02], ["Mo", -1.113, 7.108, 22.503], ["Mo", 1.115, 2.412, 22.98]], "upper_crystal": {"fills_the_heights_above_A": 23.209, "vectors_A": [[4.4559, 0.0, 0.0], [2.2279, 7.3892, 0.0], [0.0, 2.687, 0.475]], "atoms_A": [["Mo", 1.115, 3.754, 20.596]]}}, "run_times": ["r²SCAN relaxation between two leads, in our DFT code (70 atoms): 14 s on one H200.", "r²SCAN relaxation of a bicrystal and its third vector, in our DFT code, 2 runs (168 to 169 atoms): 177 to 663 s each on 32 vCPUs (AMD EPYC, Intel Xeon).", "r²SCAN relaxation between two leads, in our DFT code, 2 runs (71 to 211 atoms): 491 to 2,187 s each on 32 vCPUs (Intel Xeon).", "r²SCAN transmission in our DFT code (313 atoms): 405 s on one H100.", "PBEsol transmission in our DFT code (313 atoms): 425 s on one H100.", "LAK transmission in our DFT code (313 atoms): 631 s on one H100.", "r²SCAN transmission in our DFT code, 2 runs (104 to 105 atoms): 1,622 to 2,412 s each on 32 vCPUs (Intel Xeon).", "PBEsol transmission in our DFT code, 2 runs (104 to 105 atoms): 941 to 2,223 s each on 32 vCPUs (AMD EPYC 9755, Intel Xeon).", "LAK transmission in our DFT code, 2 runs (104 to 105 atoms): 2,989 to 3,430 s each on 32 vCPUs (AMD EPYC 9755, Intel Xeon).", "r²SCAN relaxation of a bicrystal and its third vector, in our DFT code, 2 runs (56 to 57 atoms): 43 to 107 s each on 16 vCPUs (AMD EPYC)."]}